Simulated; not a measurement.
{"formula": "Sr4Bi2S", "space_group": "Cmce", "property": "relaxed structure and formation energy", "method": {"name": "r²SCAN+rVV10", "program": "our DFT code", "known_error": "On compounds with a large volume per atom in our tests, it missed measured formation enthalpies by 0.06 eV per atom and volumes by 1.7% on average. Its competing phases and elements may have used one too. Put on one zero, their energies agreed within 0.13 meV per atom in nine of ten, but about one magnetic run in fifty ended in another state."}, "notes": ["A learned potential took the relaxation's first steps, and DFT finished it. No distortion of lower symmetry was looked for, except any that an order of spins or orbitals brings, so the crystal may be unstable against one.", "The values with spin–orbit coupling rest on a further run, with no atom moved. All the others leave it out. In our tests on six compounds, our DFT code and VASP differed by 0.01 eV per atom on average in the coupling's effect on the formation energy.", "The hull is built from a list of measured and predicted phases of these elements, in the same method. Most of those were relaxed by a learned potential and then loosely by DFT, which in a few left the potential's cell as it was.", "Without spin–orbit coupling, which lowers free atoms of Tl, Pb, Bi and Po, the cohesive energy is too high.", "A label such as Sr1 counts that element's sites, in the structure's order.", "Our list of phases has no other structure of this formula, so none was compared.", "Its two gaps alone don't show whether spin–orbit coupling has inverted the bands.", "Without spin–orbit coupling, the gap in r²SCAN+rVV10 of a compound of Pb, Bi or Po can be far wider than the real one, as it is in PbTe and Bi₂Te₃.", "With spin–orbit coupling a gap in r²SCAN+rVV10 is usually too narrow, unless the bands are inverted, so it needn't be nearer the real one than the gap without."], "structure": {"cell": {"a": 7.555, "b": 16.947, "c": 8.195}, "sites": [["Sr", "8e", 0.25, 0.0196, 0.25], ["Sr", "8f", 0, 0.1776, 0.9238], ["Bi", "8f", 0, 0.1327, 0.5249], ["S", "4a", 0, 0, 0]], "relaxed_in": "r²SCAN+rVV10", "before_relaxation": {"source": "a calculated one from the Alexandria database", "space_group": "Cmce", "cell": {"a": 7.655, "b": 17.112, "c": 8.264}, "sites": [["Sr", "8e", 0.25, 0.0186, 0.25], ["Sr", "8f", 0, 0.1773, 0.9238], ["Bi", "8f", 0, 0.1327, 0.5244], ["S", "4a", 0, 0, 0]]}}, "values": {"formation_energy_eV_per_atom": -1.45, "energy_above_hull_meV_per_atom": 58, "cohesive_energy_eV_per_atom": 3.73, "band_gap_eV": 0.98, "gap_is_direct": true, "least_direct_gap_eV": 0.98, "density_g_per_cm3": 5.07, "volume_Å3_per_atom": 37.47, "magnetic_order": "none", "formation_energy_with_spin_orbit_eV_per_atom": -1.434, "band_gap_with_spin_orbit_eV": 0.61, "least_direct_gap_with_spin_orbit_eV": 0.61, "dimensions_of_bonding": 3, "is_polar": false, "nearest_neighbours_Å": {"Sr–S": 2.81, "Sr–Bi": 3.32}, "neighbours": {"Sr1": "2 S at 2.81 Å (166° apart) and 4 Bi (2 at 3.51 and 2 at 3.69 Å)", "Sr2": "1 S at 3.07 Å and 4 Bi (1 at 3.32, 1 at 3.36 and 2 at 3.88 Å)", "Bi": "8 Sr at 3.32 to 3.88 Å", "S": "6 Sr (4 at 2.81 and 2 at 3.07 Å) [SSr₆ octahedron, angles 85 to 95°]"}, "shortest_distances_of_other_pairs_Å": {"Sr–Sr": 3.78}, "lowest_mixture_of_other_formulas": [{"formula": "Sr3Bi2", "space_group": "R-3", "share_of_atoms": 0.714, "formation_energy_eV_per_atom": -1.116, "structure_is_by_analogy": true}, {"formula": "SrS", "space_group": "Fm-3m", "share_of_atoms": 0.286, "formation_energy_eV_per_atom": -2.489, "structure_is_from": "the Materials Project"}], "energy_above_that_mixture_meV_per_atom": 58}, "notes_on_the_results": {"notes": ["The formation energy is relative to fcc Sr (ferromagnetic in r²SCAN+rVV10, unlike the real metal; the moments lower it by about 8 meV per atom), rhombohedral Bi and orthorhombic S₈.", "No moments survive from a start with parallel spins.", "The band gap is direct, at Γ."]}, "run_times": {"relaxation_and_ground_state": ["The learned potential PET-MAD, first guess at the structure, which DFT may not use (14 atoms): 11 s on 4 vCPUs (Intel Xeon).", "Our DFT code, r²SCAN+rVV10 single point, 2 runs (14 atoms): 14 s (36 k-points) and 24 s (3×3×3 k-mesh, spin-polarised) on 4 vCPUs (AMD EPYC).", "Our DFT code, r²SCAN+rVV10 relaxation, 2 runs (14 atoms): 13 s (90 k-points, 2 steps) and 21 s (36 k-points, 6 steps) on 16 vCPUs (AMD EPYC).", "Our DFT code, r²SCAN+rVV10 single point with band energies (14 atoms, 48 k-points, bands at 66 k-points): 18 s on 16 vCPUs (AMD EPYC).", "Our DFT code, r²SCAN+rVV10 single point with band energies (14 atoms, 48 k-points, bands at 4 k-points): 30 s on 4 vCPUs (AMD EPYC).", "Our DFT code, r²SCAN+rVV10+SOC single point with band energies, 2 runs (14 atoms, 36 k-points): 25 s (bands at 11 k-points) and 31 s (with a search for the band edges over many further k-points) on 16 vCPUs (AMD EPYC).", "Together these used 34 vCPU-minutes."]}}